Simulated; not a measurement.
{"formula": "ScZrB4", "space_group": "P6/mmm", "property": "relaxed structure and formation energy", "method": {"name": "r²SCAN", "program": "dft", "known_error": "On alloys and other crystals with few anions or none in our tests, it missed measured formation enthalpies by 0.05 eV per atom and volumes by 1.5% on average. Its competing phases and elements may have used any of our builds. Put on one zero, their energies agreed within 0.13 meV per atom in nine of ten, but about one magnetic run in fifty ended in another state."}, "notes": ["A learned potential took the relaxation's first steps, and DFT finished it. No distortion of lower symmetry was looked for, except any that an order of spins or orbitals brings, so the crystal may be unstable against one.", "The hull is built from a list of measured and predicted phases of these elements, in the same method. Most of those were relaxed by a learned potential and then loosely by DFT, which in a few left the potential's cell as it was.", "In our tests the cohesive energies of 22 transition metals missed by 0.4 eV per atom on average, and a compound carries its elements' errors in proportion.", "The states at the Fermi level are averaged over about 0.1 eV.", "The formation energy is relative to hcp Sc (ferromagnetic in r²SCAN, unlike the real metal; the moments lower that metal by about 40 meV per Sc atom), ω-Zr (lower in r²SCAN than its usual form) and α-rhombohedral B."], "structure": {"cell": {"a": 3.152, "c": 7.095}, "sites": [["Sc", "1a", 0, 0, 0], ["Zr", "1b", 0, 0, 0.5], ["B", "4h", "1/3", "2/3", 0.2483]], "relaxed_in": "r²SCAN", "before_relaxation": {"source": "a calculated one, made by putting other elements into a structure from the Materials Project or the Crystallography Open Database and relaxing it with the learned potential PET-OMat", "space_group": "P6/mmm", "cell": {"a": 3.158, "c": 7.061}, "sites": [["Sc", "1a", 0, 0, 0], ["Zr", "1b", 0, 0, 0.5], ["B", "4h", "1/3", "2/3", 0.2481]]}}, "values": {"formation_energy_eV_per_atom": -0.984, "energy_above_hull_meV_per_atom": 8, "cohesive_energy_eV_per_atom": 6.73, "band_gap_eV": 0.0, "states_at_fermi_level_per_eV_per_atom": 0.24, "unenhanced_sommerfeld_coefficient_mJ_per_K2_per_mol_of_atoms": 0.55, "density_g_per_cm3": 4.88, "volume_Å3_per_atom": 10.17, "magnetic_order": "none", "dimensions_of_bonding": 3, "is_polar": false, "nearest_neighbours_Å": {"B–B": 1.82, "Sc–B": 2.53, "Zr–B": 2.55}, "neighbours": {"Sc": "12 B at 2.53 Å, 6 Sc at 3.15 Å and 2 Zr at 3.55 Å", "Zr": "12 B at 2.55 Å, 6 Zr at 3.15 Å and 2 Sc at 3.55 Å", "B": "3 B at 1.82 Å, 3 Sc at 2.53 Å and 3 Zr at 2.55 Å"}, "lowest_mixture_of_other_formulas": [{"formula": "ScZr2B6", "space_group": "P6/mmm", "share_of_atoms": 0.75, "formation_energy_eV_per_atom": -1.022, "structure_is_from": "Alexandria"}, {"formula": "ScB2", "space_group": "P6/mmm", "share_of_atoms": 0.25, "formation_energy_eV_per_atom": -0.903, "structure_is_from": "the Materials Project"}], "energy_above_that_mixture_meV_per_atom": 8}, "notes_on_the_results": {"notes": ["Another structure of this formula, one from OQMD in space group Immm, lies 6 meV per atom below the crystal. That structure has a formation energy of −0.990 eV per atom and 10.2 Å³ per atom, and is listed with 6 atoms in its primitive cell. On its own mesh of k-points, that structure's gap is zero in r²SCAN.", "The relaxed crystal is itself among the listed phases, one from OQMD.", "No lower state came from starting with parallel or opposed spins."]}, "run_times": {"relaxation_and_ground_state": ["The learned potential PET-MAD, first guess at the structure, which DFT may not use (6 atoms): 12 s on 4 vCPUs (AMD EPYC).", "r²SCAN single point, 11 runs: from 4 s (6 atoms, 605 k-points, light settings) to 18 s (12 atoms, 360 k-points, spin-polarised, light settings) on 4 vCPUs (AMD EPYC), summing to 75 s.", "r²SCAN single point (12 atoms, 432 k-points, spin-polarised, light settings): 8 s on 16 vCPUs (AMD EPYC).", "r²SCAN relaxation, 2 runs (6 atoms, 5 steps): 9 s (864 k-points) and 12 s (1,792 k-points) on 4 vCPUs (AMD EPYC).", "r²SCAN single point with band energies (6 atoms, 882 k-points, bands at 300 k-points): 9 s on 4 vCPUs (AMD EPYC).", "Together these used 9.9 vCPU-minutes."]}}